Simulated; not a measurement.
{"formula": "Dy3NS3", "space_group": "Pnma", "property": "electronic permittivity and Born charges", "method": {"name": "HSE06 perturbation theory, with the ions held, on the structure from r²SCAN", "program": "our DFT code", "known_error": "In our tests of HSE06 on 19 crystals without moments, the electronic permittivity was typically 2% from the measured one, and at worst 35% too low, but no tested crystal had 4f in the core."}, "notes": ["The indices and the reflectance, at normal incidence, hold well below the gap and above the vibrations, and the polarisability is by Clausius and Mossotti's relation. A single permittivity is a mean over directions, and the single index and the reflectance follow from the mean electronic permittivity. The principal indices are listed lowest first, and the birefringence is their spread.", "Tensors have x along a and y in the plane of a and b, and a Born tensor is that of the atom at its site's listed position, with a row for each direction of the field. An element's sites are numbered in the structure's order.", "The structure's stability wasn't tested in HSE06.", "The remaining notes are on the crystal's structure and ground state.", "Dy is calculated as trivalent, with its 4f electrons held in the core, so their moment and levels are left out. Its PAW file is pslibrary's, regenerated with an added f projector that was set by agreement with VASP.", "The gap in r²SCAN is typically 20 to 30% too narrow, by our tests."], "caution": "Some of these results are doubtful; see the notes after them.", "structure": {"cell": {"a": 11.92, "b": 3.814, "c": 12.867}, "sites": [["Dy", "4c", 0.0486, 0.25, 0.1425], ["Dy", "4c", 0.065, 0.25, 0.6323], ["Dy", "4c", 0.2104, 0.25, 0.8591], ["N", "4c", 0.0335, 0.25, 0.7982], ["S", "4c", 0.0942, 0.25, 0.4015], ["S", "4c", 0.2764, 0.25, 0.1915], ["S", "4c", 0.3674, 0.25, 0.4902]], "relaxed_in": "r²SCAN", "starting_structure": "a calculated one from the Materials Project"}, "values": {"electronic_permittivity": 6.09, "refractive_index": 2.47, "principal_refractive_indices": [2.448, 2.463, 2.49], "birefringence": 0.041, "reflectance_below_the_gap": 0.179, "electronic_polarisability_Å3_per_formula_unit": 22.0, "electronic_permittivity_tensor": [[6.07, 0, 0], [0, 6.2, 0], [0, 0, 5.99]], "born_charges_e": [{"site": "Dy1", "mean": 3.81, "tensor": [[3.66, 0, 0.1], [0, 4.25, 0], [-0.14, 0, 3.51]]}, {"site": "Dy2", "mean": 3.82, "tensor": [[3.37, 0, 0.48], [0, 3.81, 0], [0.33, 0, 4.29]]}, {"site": "Dy3", "mean": 3.8, "tensor": [[4.09, 0, 0.17], [0, 4.05, 0], [0.17, 0, 3.27]]}, {"site": "N", "mean": -3.67, "tensor": [[-3.31, 0, -0.07], [0, -3.77, 0], [0.12, 0, -3.93]]}, {"site": "S1", "mean": -2.67, "tensor": [[-3.01, 0, 0], [0, -2.65, 0], [-0.13, 0, -2.36]]}, {"site": "S2", "mean": -2.58, "tensor": [[-2.72, 0, 0.09], [0, -2.88, 0], [0.04, 0, -2.13]]}, {"site": "S3", "mean": -2.51, "tensor": [[-2.09, 0, -0.21], [0, -2.81, 0], [-0.42, 0, -2.64]]}]}, "ground_state": {"method": "r²SCAN", "program": "our DFT code", "energy_above_hull_meV_per_atom": 6, "magnetic_order_without_4f_moments": "none"}, "notes_on_the_results": {"notes": ["The field's k-mesh was a little too coarse. So HSE06's response is corrected by two thirds of the change that r²SCAN shows from that mesh to a converged one, since HSE06's electronic permittivity changed by about that share in our tests. Uncorrected, the mean electronic permittivity is 5.91.", "The remaining notes are on the crystal's structure and ground state.", "Learned potentials relaxed some other structures of this formula and put them higher, and DFT didn't calculate them, so one may still be lower."]}, "run_times": {"this_property": ["Our DFT code, HSE06 single point (28 atoms, 8 k-points): 2.5 min on 16 vCPUs (Intel Xeon).", "Our DFT code, HSE06 DFPT permittivity and Born charges with their ground state (28 atoms, 8 k-points): 12 min on 32 vCPUs (Intel Xeon).", "Our DFT code, r²SCAN DFPT permittivity and Born charges with their ground state, 2 runs (28 atoms): 1.8 min (8 k-points) and 15 min (32 k-points, 192-point k-mesh for the field's response in a reduced basis) on 16 vCPUs (Intel Xeon).", "Together these used 12 vCPU-hours."]}}